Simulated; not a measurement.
{"formula": "ZrNi2Pt", "space_group": "P4/mmm", "property": "Bader charges", "method": {"name": "r²SCAN, with Bader's analysis of the density", "program": "our DFT code", "known_error": "In our tests on over 100 crystals, our DFT code's and VASP's mean charges of an element differed by 0.01 e in the median, and by about 0.3 e at most, in perchlorates, where our DFT code's match a calculation with all the electrons."}, "notes": ["A Bader charge is not an oxidation state: in a salt it's usually smaller, and in an alloy it also counts how the atoms share the space.", "Our own script averages the atoms' charges, and gives any maximum of the density on a bond between two like atoms of a non-metal or metalloid to those atoms.", "Electrons between the atoms, as in an electride, count as an atom's unless the density has a maximum there.", "The values leave out spin–orbit coupling."], "structure": {"cell": {"a": 3.87, "c": 3.755}, "sites": [["Zr", "1a", 0, 0, 0], ["Ni", "2e", 0, 0.5, 0.5], ["Pt", "1c", 0.5, 0.5, 0]], "relaxed_in": "r²SCAN", "starting_structure": "a calculated one from the Alexandria database"}, "values": {"mean_charges_e": {"Zr": 1.74, "Ni": -0.28, "Pt": -1.18}, "mean_basin_volumes_Å3": {"Zr": 11.8, "Ni": 12.5, "Pt": 19.4}}, "ground_state": {"method": "r²SCAN", "program": "our DFT code", "energy_above_hull_meV_per_atom": 30, "magnetic_order": "none"}, "notes_on_the_results": {"notes": ["The remaining notes are on the crystal's structure and ground state.", "The crystal lies 30 meV per atom above another structure of this formula, one built by analogy with a form of ZrPd₂Pt, in space group Cmcm.", "Spin–orbit coupling takes the ground state's density of states at the Fermi level from 0.31 to 0.20 per eV per atom."]}, "run_times": {"this_property": ["Our DFT code, r²SCAN single point with Bader charges (4 atoms, 3,718 k-points): 59 s on 4 vCPUs (Intel Xeon)."]}}